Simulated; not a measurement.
{"molecule": "TiO", "what": "How titanium monoxide ionises, takes up an electron and breaks into ions, in the gas", "formula": "OTi", "about": "Each species is calculated as one molecule in vacuum, in its lowest form found. Molecules are chosen to fill series, and some have never been made.", "series": ["The ions of MO, in the gas", "The ions of Ti(O)Hₙ, in the gas", "The ions of TiOFₙ, in the gas", "The ions of TiOClₙ, in the gas", "The ions of TiOBrₙ, in the gas", "The ions of TiOIₙ, in the gas", "The ions of TiO(OH)ₙ, in the gas", "Ions by the loss of O from MO, in the gas", "Ions by the loss of O from Ti(O)Hₙ, in the gas", "Ions by the loss of O from TiOFₙ, in the gas", "Ions by the loss of O from TiOClₙ, in the gas", "Ions by the loss of O from TiOBrₙ, in the gas", "Ions by the loss of O from TiOIₙ, in the gas", "Ions by the loss of O from TiO(OH)ₙ, in the gas"], "method": {"program": "PySCF 2.15.1, with density fitting. Our own code converges most of its orbitals, by direct minimisation, moves the atoms, and does some of its sums in a faster order.", "structures": "Relaxed in ωB97X-D3(BJ) and def2-TZVP (def2-SVP on C and H past 12 atoms), with core potentials beyond Kr, and with diffuse s and p functions for an anion. Differences of its forces gave the harmonic vibrations. Hirshfeld's charges and spins rest on spherical, spin-restricted Hartree–Fock atoms in their ground configurations, with fractional fillings.", "search": "A neutral's shapes, conformers and spins were searched with the learned potential OrbMol-v2, and then with DFT. Each ion was relaxed in its likely spins, first in def2-SVP, from the neutral's structure, from forms that the potential proposed and, with up to 8 atoms, from stretched and bent ones. It's the lowest form that any start reached, even if its bonds changed. Other isomers weren't searched for, and may lie lower.", "energies": "Differences of single points on those structures, with all electrons and scalar relativity (X2C), in x2c-TZVPPall with diffuse s, p and d functions (on H, x2c-TZVPall with a diffuse s). Each electronic state is the lowest found in ωB97X-D3(BJ), and the other methods start from it. Open shells are unrestricted, and so is a singlet where that was found to lower it. The main method is ωB97M-V, whose VV10 term is added after convergence, and B2GP-PLYP is a double hybrid. Each species has the spin that is lowest in ωB97M-V, unless all three other functionals put another lower. PBE0, and r²SCAN more so, tend to spread a hole or an extra electron too widely, which makes such ions too stable. An anion counts only if it holds its electron, in ωB97M-V and at its own structure, since the energy of one that doesn't depends on the basis.", "CCSD(T)": "On BHandHLYP's determinant of the same state, in x2c-QZVPPall with diffuse s to f functions (on H, x2c-TZVPPall with diffuse s and p). The empty orbitals are cut to the natural ones with fillings over about 10⁻⁴, and MP2 adds the rest. The valence is correlated, with the outer core of groups 1 to 12 and the filled d shell of groups 13 and 14. It isn't extrapolated to a complete basis.", "shared_terms": "Every method's value includes the same spin–orbit shift, from two-component X2C with Boettger's screening, in a split-valence basis, with 30% exact and 70% non-collinear Slater exchange, whose spin part is scaled where a transition metal's spin would otherwise change. In tests that scaling itself lowered a state by up to 0.14 eV (2% of an ionisation energy), and which states had it isn't recorded. The shift can also miss much of a degenerate level's lowering, which matters most in small radicals of heavy metals. Adiabatic values and thresholds are for 0 K, with the same unscaled zero-point energies. Vertical ones have none. An affinity is positive where the anion lies below the neutral."}, "checks_against_measurements": ["On 24 measured vertical ionisation energies of transition metals' compounds (d⁰ and d¹⁰ halides and oxides, metallocenes and two carbonyls), ωB97M-V is off by a mean of 0.22 eV (2.3%), which passes the limit of 5% that was set beforehand, as do its trends. It had no case like this one, so this counts as unchecked.", "On 23 measured adiabatic ionisation energies of transition metals' compounds (small oxides, carbonyls, Cp compounds and three monofluorides), ωB97M-V is off by a mean of 0.22 eV (2.9%), which passes the limit of 5% that was set beforehand, as do its trends. Its mean signed error is -1.8%, and its largest is 0.68 eV. Its differences between related molecules are 16% off, and 37 of the 38 that are clearly not zero have the right sign. The other methods' mean errors are PBE0-D3(BJ) 2.4% on 23, r²SCAN-D4 2.7% on 23, B2GP-PLYP-D3(BJ) 7.1% on 23, CCSD(T) 1.7% on 14.", "On 36 measured adiabatic electron affinities of transition metals' compounds (mostly oxides and carbonyls, with only two halides), ωB97M-V is off by a mean of 0.20 eV (9.8%), which passes the limit of 12% that was set beforehand, as do its trends. Its mean signed error is -5.6%, and its largest is 0.82 eV. Its differences between related molecules are 32% off, and 71 of the 72 that are clearly not zero have the right sign. The other methods' mean errors are PBE0-D3(BJ) 9.5% on 36, r²SCAN-D4 10.7% on 36, B2GP-PLYP-D3(BJ) 18.5% on 36, CCSD(T) 4.9% on 30.", "On 14 measured vertical detachment energies (two thirds of them of metal halides' closed-shell anions), ωB97M-V is off by a mean of 0.13 eV (2.7%), but that is too few to judge. It gave no value for 1 more. Its mean signed error is -2.0%, and its largest is 0.22 eV. Its differences between related molecules are 17% off, and 5 of the 5 that are clearly not zero have the right sign. The other methods' mean errors are PBE0-D3(BJ) 11.1% on 14, r²SCAN-D4 15.0% on 14, B2GP-PLYP-D3(BJ) 5.4% on 14, CCSD(T) 1.2% on 14.", "On 16 measured thresholds of dissociative ionisation (of halomethanes, three hydrides and three carbonyls), ωB97M-V is off by a mean of 0.25 eV (2.1%), which passes the limit of 3% that was set beforehand, as do its trends. It had no case like this one, so this counts as unchecked.", "Vertical affinities and the other thresholds have no check of their own."], "check_of_the_search": "120 of these molecules, of up to 25 atoms, were drawn at random and calculated again from other starts, with twice the search. Of 63 main-group ones, 59 kept their ionisation energies and adiabatic affinity within 0.05 eV (about 0.5% of an ionisation energy), and in 1 a value changed by over 0.2 eV or only one search found the ion. Of 57 with a transition metal, 54 kept their ionisation energies and adiabatic affinity within 0.05 eV (about 0.5% of an ionisation energy), and in none a value changed by over 0.2 eV or only one search found the ion.", "check_in_a_second_code": "Psi4 1.11 repeated ωB97M-V's single points for 56 small molecules drawn at random, from its own first guess and with no search for the electronic state. Of 99 adiabatic ionisation energies and affinities, 88 agree within 0.02 eV (about 0.2% of an ionisation energy, or 1% of an affinity), and 9 differ by over 0.1 eV. In 8 of those Psi4's total energies are the higher, as they would be if it stopped in a higher state. The median difference is 0.3 meV. ", "doubts": ["Some of these results are doubtful; see the notes after them."], "ionisation": {"vertical_ionisation_energy": {"eV": {"ωB97M-V": 6.82, "PBE0-D3(BJ)": 7.01, "r²SCAN-D4": 7.03, "B2GP-PLYP-D3(BJ)": 6.79, "CCSD(T)": 6.83}, "agreement": "They agree on its sign, and span 0.24 eV (4% of ωB97M-V's).", "of_which_eV": {"spin–orbit": 0.0}}, "adiabatic_ionisation_energy": {"eV": {"ωB97M-V": 6.77, "PBE0-D3(BJ)": 6.96, "r²SCAN-D4": 7.02, "B2GP-PLYP-D3(BJ)": 6.81, "CCSD(T)": 6.85}, "agreement": "They agree on its sign, and span 0.25 eV (4% of ωB97M-V's).", "of_which_eV": {"zero-point": 0.01, "spin–orbit": 0.0}}, "the_ion's_relaxation_from_the_neutral's_structure_in_ωB97M-V_eV": -0.05, "the_orbital_that_is_emptied_in_ωB97M-V": {"percent_on": {"Ti 4s": 83, "Ti 3d": 6, "beyond the free atoms' filled and partly filled shells": 8}, "rms_radius_Å": 1.9, "without_that_electron_it_is_a": "doublet"}}, "attachment": {"vertical_electron_affinity": {"eV": {"ωB97M-V": 1.19, "PBE0-D3(BJ)": 1.02, "r²SCAN-D4": 0.9, "B2GP-PLYP-D3(BJ)": 1.05, "CCSD(T)": 1.26}, "agreement": "They agree on its sign, and span 0.36 eV (30% of ωB97M-V's).", "of_which_eV": {"spin–orbit": 0.0}}, "adiabatic_electron_affinity": {"eV": {"ωB97M-V": 1.22, "PBE0-D3(BJ)": 1.04, "r²SCAN-D4": 0.93, "B2GP-PLYP-D3(BJ)": 1.1, "CCSD(T)": 1.32}, "agreement": "They agree on its sign, and span 0.39 eV (32% of ωB97M-V's).", "of_which_eV": {"zero-point": 0.0, "spin–orbit": 0.0}}, "anion's_vertical_detachment_energy": {"eV": {"ωB97M-V": 1.24, "PBE0-D3(BJ)": 1.06, "r²SCAN-D4": 0.94, "B2GP-PLYP-D3(BJ)": 1.09, "CCSD(T)": 1.31}, "agreement": "They agree on its sign, and span 0.37 eV (30% of ωB97M-V's).", "of_which_eV": {"spin–orbit": 0.0}}, "the_ion's_relaxation_from_the_neutral's_structure_in_ωB97M-V_eV": -0.03, "the_extra_electron's_orbital_in_the_relaxed_anion_in_ωB97M-V": {"percent_on": {"Ti 4s": 80, "Ti 3d": 4, "beyond the free atoms' filled and partly filled shells": 15}, "rms_radius_Å": 2.5, "without_that_electron_it_is_a": "triplet"}}, "breaking": {"a_threshold_is": "The least energy that an electron has to bring, for two parts at rest in their lowest forms. An ion can appear later than that, since no barrier or rate of breaking is calculated, and attachment happens only at the molecule's resonances, which aren't calculated either. A negative threshold means that the step gives out energy. To break a bond into neutrals or an ion pair, an electron usually has to excite the molecule first, which can take several eV more than the energy given. Only the breaks that are listed were calculated, and another, such as one within a ligand or the loss of H2 or HX, may need less.", "breaks": [{"parts": [{"species": "Ti", "name": "titanium atom", "spins": {"Ti": "triplet", "Ti⁺": "quartet", "Ti⁻": "quartet"}, "in_ωB97M-V_eV": {"adiabatic ionisation energy": 6.6, "adiabatic electron affinity": 0.06}}, {"species": "O", "name": "oxygen atom", "spins": {"O": "triplet", "O⁺": "quartet", "O⁻": "doublet"}, "in_ωB97M-V_eV": {"adiabatic ionisation energy": 13.79, "adiabatic electron affinity": 1.47}}], "thresholds": [{"bond dissociation energy at 0 K": "TiO → Ti + O", "eV": {"ωB97M-V": 6.5, "PBE0-D3(BJ)": 6.92, "r²SCAN-D4": 7.66, "B2GP-PLYP-D3(BJ)": 6.85, "CCSD(T)": 6.82}, "agreement": "They agree on its sign, and span 1.16 eV (18% of ωB97M-V's).", "of_which_eV": {"zero-point": -0.07, "spin–orbit": 0.0}}, {"dissociative ionisation": "e⁻ + TiO → Ti⁺ + O + 2 e⁻", "eV": {"ωB97M-V": 13.1, "PBE0-D3(BJ)": 13.34, "r²SCAN-D4": 13.77, "B2GP-PLYP-D3(BJ)": 13.67, "CCSD(T)": 13.9}, "agreement": "They agree on its sign, and span 0.80 eV (6% of ωB97M-V's).", "of_which_eV": {"zero-point": -0.07, "spin–orbit": 0.0}, "dissociation_energy_of_TiO⁺_into_these_in_ωB97M-V_eV": 6.33}, {"dissociative ionisation": "e⁻ + TiO → Ti + O⁺ + 2 e⁻", "eV": {"ωB97M-V": 20.29, "PBE0-D3(BJ)": 20.75, "r²SCAN-D4": 21.35, "B2GP-PLYP-D3(BJ)": 20.5, "CCSD(T)": 20.32}, "agreement": "They agree on its sign, and span 1.06 eV (5% of ωB97M-V's).", "of_which_eV": {"zero-point": -0.07, "spin–orbit": 0.0}, "dissociation_energy_of_TiO⁺_into_these_in_ωB97M-V_eV": 13.52}, {"dissociative attachment": "e⁻ + TiO → Ti⁻ + O", "eV": {"ωB97M-V": 6.45, "PBE0-D3(BJ)": 6.53, "r²SCAN-D4": 6.83, "B2GP-PLYP-D3(BJ)": 6.97, "CCSD(T)": 6.92}, "agreement": "They agree on its sign, and span 0.52 eV (8% of ωB97M-V's).", "of_which_eV": {"zero-point": -0.07, "spin–orbit": 0.0}, "dissociation_energy_of_TiO⁻_into_these_in_ωB97M-V_eV": 7.67}, {"dissociative attachment": "e⁻ + TiO → Ti + O⁻", "eV": {"ωB97M-V": 5.03, "PBE0-D3(BJ)": 5.55, "r²SCAN-D4": 6.17, "B2GP-PLYP-D3(BJ)": 5.48, "CCSD(T)": 5.43}, "agreement": "They agree on its sign, and span 1.14 eV (23% of ωB97M-V's).", "of_which_eV": {"zero-point": -0.07, "spin–orbit": -0.01}, "dissociation_energy_of_TiO⁻_into_these_in_ωB97M-V_eV": 6.25}, {"ion pair": "e⁻ + TiO → Ti⁺ + O⁻ + e⁻", "eV": {"ωB97M-V": 11.64, "PBE0-D3(BJ)": 11.97, "r²SCAN-D4": 12.28, "B2GP-PLYP-D3(BJ)": 12.3, "CCSD(T)": 12.51}, "agreement": "They agree on its sign, and span 0.87 eV (7% of ωB97M-V's).", "of_which_eV": {"zero-point": -0.07, "spin–orbit": 0.0}}]}], "notes": ["In ωB97M-V the lowest dissociative ionisation here is e⁻ + TiO → Ti⁺ + O + 2 e⁻, at 13.10 eV. It's the lowest in the other methods too.", "In ωB97M-V the lowest dissociative attachment here is e⁻ + TiO → Ti + O⁻, at 5.03 eV. It's the lowest in the other methods too."]}, "structures": [{"species": "TiO", "spin": "triplet", "⟨S²⟩_in_ωB97M-V": 2.01, "spins_relaxed": ["singlet", "triplet"], "electronic_energies_of_other_low_spins_over_this_one_eV": {"singlet": {"ωB97M-V": 0.17, "PBE0-D3(BJ)": 0.34, "r²SCAN-D4": 0.48, "B2GP-PLYP-D3(BJ)": 0.22, "note": "This is a mixture of spins (⟨S²⟩ is 1.00 in ωB97M-V), so the pure singlet's gap may differ much. It's probably about twice as large."}}, "starts_relaxed": {"by the learned potential": 18, "by DFT": 6}, "in_ωB97X-D3(BJ)": {"parts": [{"part": "Ti", "count": 1, "Hirshfeld_charge_e": 0.45, "Hirshfeld_spin": 2.06}, {"part": "O", "count": 1, "distances_Å": {"Ti–O": 1.599}, "Hirshfeld_charge_e": -0.45, "Hirshfeld_spin": -0.06}], "zero_point_energy_eV": 0.068, "harmonic_wavenumbers_cm⁻¹": "1090", "atoms_Å": "Ti 0.000 0.000 0.000; O -1.594 0.054 -0.118"}}, {"species": "TiO⁺", "spin": "doublet", "⟨S²⟩_in_ωB97M-V": 0.76, "starts_relaxed": {"by DFT": 4}, "in_ωB97X-D3(BJ)": {"parts": [{"part": "Ti", "count": 1, "Hirshfeld_charge_e": 1.29, "Hirshfeld_spin": 1.07}, {"part": "O", "count": 1, "distances_Å": {"Ti–O": 1.555}, "Hirshfeld_charge_e": -0.29, "Hirshfeld_spin": -0.07}], "zero_point_energy_eV": 0.073, "harmonic_wavenumbers_cm⁻¹": "1176", "atoms_Å": "Ti 0.000 0.000 0.000; O -1.548 0.085 -0.124"}}, {"species": "TiO⁻", "spin": "doublet", "⟨S²⟩_in_ωB97M-V": 0.76, "spins_relaxed": ["doublet", "quartet"], "starts_relaxed": {"by DFT": 5}, "in_ωB97X-D3(BJ)": {"parts": [{"part": "Ti", "count": 1, "Hirshfeld_charge_e": -0.46, "Hirshfeld_spin": 1.05}, {"part": "O", "count": 1, "distances_Å": {"Ti–O": 1.632}, "Hirshfeld_charge_e": -0.54, "Hirshfeld_spin": -0.05}], "zero_point_energy_eV": 0.063, "harmonic_wavenumbers_cm⁻¹": "1017", "atoms_Å": "Ti 0.000 0.000 0.000; O -1.622 0.100 -0.149"}}], "notes_on_the_results": {"doubts": ["ωB97M-V is 0.87 eV from CCSD(T) for e⁻ + TiO → Ti⁺ + O⁻ + e⁻ (and over 0.35 eV for 3 more thresholds), so the main value is unsure.", "CCSD(T) is unsure, since its triples move it by 0.90 eV for e⁻ + TiO → Ti⁺ + O + 2 e⁻ (and over 0.6 eV for 5 more thresholds).", "The methods disagree on the spin of Ti: the quintet is lower in r²SCAN-D4, by up to 0.37 eV. The relaxed Ti is taken as the triplet in every method."]}, "run_times": ["search over shapes, conformers and spins, with the learned potential OrbMol-v2 (2 atoms): 13 s on 4 vCPUs (AMD EPYC).", "ωB97X-D3(BJ) relaxations of a neutral species, with its vibrations, and its single points in four functionals and with spin–orbit coupling, and its ions at that structure, its Hartree–Fock orbitals and its dipole in small fields, in PySCF, 3 runs (1 to 2 atoms): 36 to 188 s each on 4 vCPUs (AMD EPYC).", "CCSD(T) in a quadruple-zeta basis, in PySCF, 9 runs (1 to 2 atoms): 5 to 106 s each on 4 vCPUs (AMD EPYC).", "ωB97X-D3(BJ) relaxations of a cation, with its vibrations, and its single points in four functionals and with spin–orbit coupling, in PySCF, 3 runs (1 to 2 atoms): 7 to 72 s each on 4 vCPUs (AMD EPYC).", "ωB97X-D3(BJ) relaxations of an anion, with its vibrations, and its single points in four functionals and with spin–orbit coupling, in PySCF, 3 runs (1 to 2 atoms): 10 to 107 s each on 4 vCPUs (AMD EPYC)."]}